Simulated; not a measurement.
{"formula": "Te2Se", "space_group": "P6_3mc", "property": "point defect", "of": {"defect": "P on Se's site"}, "method": {"name": "r²SCAN+rVV10 supercell at one k-point, searched from several starting structures in PBEsol, corrected for its size, and set against HSE06's band edges", "program": "VASP 6.6.1, with our DFT code for the band edges and the permittivity, and pydefect 0.10.1 for the correction", "known_error": "Twenty-four acceptors' levels were 0.26 eV from measured ones on average, and mostly too deep; formation energies were 0.5 eV off for Schottky and Frenkel pairs, nearly all in halides, and a like calculation of neutral oxygen vacancies was 0.8 eV off."}, "notes": ["Charges from +1 to −1 were calculated, in a supercell of 48 atoms whose images lie 10.8 Å apart. There, at one mean-value k-point, away from Γ, VASP relaxed ten defect structures with PBEsol, and then, with r²SCAN+rVV10, the best at each charge that the defect held. A relaxation stops, often at its first step in the second functional, once it is predicted to gain under 4 meV more in the first or 8 meV in the second, and that gain is counted. One that runs out of steps may have up to 50 meV left. The size correction (after Kumagai and Oba) uses a static permittivity of 18 to 194 by axis.", "Only the nearest neighbours are listed, so longer bonds may be left out.", "The remaining notes are on the crystal's structure and ground state.", "Without spin–orbit coupling, a narrow gap in r²SCAN+rVV10 of a compound of Sb, Te, Hg or Tl can be too wide as well as too narrow.", "With spin–orbit coupling a gap in r²SCAN+rVV10 is usually too narrow, so it needn't be nearer the real one than the gap without."], "caution": "Some of these results are doubtful; see the notes after them.", "values": {"host_band_gap_eV": 0.8, "stable_charges": [1, -1], "transition_levels": [{"charges": "+1/-1", "above_valence_band_eV": 0.18, "below_conduction_band_eV": 0.62}], "formation_energy_with_fermi_level_at_valence_band_top_eV": {"+1": 1.31, "-1": 1.67}, "formation_energy_with_fermi_level_in_mid_gap_eV": 1.27, "growth_for_these_energies": {"favours_the_defect": "most", "chemical_potentials_from_elements_at_0_K_eV": {"P": -0.24, "Se": -0.03}, "in_equilibrium_with": ["the phases into which the crystal would decompose, in its place", "elemental Te", "solid TeSe from the Materials Project", "solid P₂TeSe₆ (structure by analogy)"]}}, "structure": {"cell": {"a": 4.07, "c": 12.738}, "sites": [["Te", "2a", 0, 0, 0], ["Te", "2b", "1/3", "2/3", 0.1472], ["Se", "2b", "1/3", "2/3", 0.7738]], "relaxed_in": "r²SCAN+rVV10", "starting_structure": "a calculated one from the Open Quantum Materials Database"}, "ground_state": {"method": "r²SCAN+rVV10", "program": "our DFT code", "energy_above_hull_meV_per_atom": 56, "magnetic_order": "none"}, "notes_on_the_results": {"notes": ["Aligned by the mean electrostatic potential, HSE06's valence-band top lies 0.12 eV below r²SCAN+rVV10's, and its conduction-band bottom 0.07 eV above r²SCAN+rVV10's, whose gap is 0.60 eV with the supercell's settings. These values leave out spin–orbit coupling, which narrows the ground state's gap by 0.31 eV. Unless it is said below, a deep level stays put while those edges move, so its depth changes by that edge's shift.", "The level (+1/−1) takes more than one electron at once (negative U), and there the charge 0 lies 0.18 eV higher by a hydrogen-like estimate.", "At a charge of −1, it has 3 Te at 2.65 Å, where Se had 3 Te at 2.85 Å. At a charge of +1, it has 1 Se at 2.24 Å and 2 Te at 2.55 to 2.83 Å, where Se had 3 Te at 2.85 Å (of which 1 Te is now 3.71 Å away), and lies 0.9 Å off the site, and one Se atom has moved 1.0 Å towards the defect's site.", "These energies put the crystal 47 meV per atom above its competing phases of other formulas, so it is taken as level with them, which narrows the chemical potentials' range or fixes them.", "The remaining notes are on the crystal's structure and ground state.", "The crystal's relaxation began in space group Cmc2_1 with 6 atoms in the primitive cell, and ended within 0.03 Å of the higher symmetry of space group P6_3mc.", "The crystal lies 56 meV per atom above another structure of this formula, one from our own calculations in space group C2, whose strongest bonds, judged by their lengths, form chains."]}, "run_times": {"this_property": ["Our DFT code, r²SCAN single point, 2 runs (6 atoms): 11 s (48 k-points) and 18 s (243 k-points) on 4 vCPUs (AMD EPYC).", "Our DFT code, r²SCAN single point with band energies, 4 runs (6 atoms, 128 k-points): from 14 s (bands at 10 k-points) to 35 s (bands at 147 k-points) on 4 vCPUs (AMD EPYC), summing to 93 s.", "Our DFT code, HSE06 single point with band energies (6 atoms, 96 k-points, bands at 9 k-points): 2.6 min on 16 vCPUs (AMD EPYC).", "Our DFT code, r²SCAN single point with band energies (6 atoms, 96 k-points, bands at 4 k-points): 12 s on 4 vCPUs (AMD EPYC).", "Our DFT code, r²SCAN DFPT Γ-point phonons, permittivity and Born charges with their ground state (6 atoms, 243 k-points, 784-point k-mesh for the density and further k-points of its own for the field's response): 1.7 min on 16 vCPUs (AMD EPYC).", "pydefect, finite-size charge corrections, 9 runs: 2 to 3 s each on 4 vCPUs (AMD EPYC), summing to 26 s.", "Its runs, timed or not, include those on the perfect crystal, and any on an element, but not those behind its hull of competing phases."]}}